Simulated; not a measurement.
{"formula": "BaF4", "space_group": "P2_1/m", "property": "Seebeck coefficient against doping and temperature", "of": {"carriers": "holes"}, "method": {"name": "Boltzmann equation at a constant relaxation time, on HSE06's bands with spin–orbit coupling", "program": "The DFT code and BoltzTraP2 26.3.1", "known_error": "In our only tests with gaps over 1 eV in r²SCAN, on three oxides and TiCoSb, whose gaps reach 2.2 eV, it fell short of all 14 measured coefficients, typically by a third. Our tests had bands that were fitted to HSE06's levels at fewer k-points."}, "notes": ["Each mass is that of one parabolic band with as many holes and the same conductivity or Seebeck coefficient.", "While one sign of carrier conducts, the coefficient depends on how the relaxation time changes with energy, and not on its length. The second set of values has scattering in proportion to the density of states, which in doped crystals missed measurements by more, nearly always falling short, and sometimes had the wrong sign.", "Doping only moves the Fermi level in the static crystal's bands, which is crude at 10²¹ per cm³. Phonon drag and polarons are left out, and whether the crystal can be so doped or so heated isn't calculated.", "The remaining notes are on the crystal's structure and ground state.", "The gap of a halide in r²SCAN is typically 25 to 35% too narrow, by our tests."], "caution": "Some of these results are doubtful; see the notes after them.", "structure": {"cell": {"a": 4.569, "b": 4.696, "c": 6.552, "beta": 92.22}, "sites": [["Ba", "2e", 0.2491, 0.25, 0.2516], ["F", "2e", 0.1072, 0.25, 0.6792], ["F", "2e", 0.3976, 0.25, 0.8244], ["F", "2e", 0.7352, 0.25, 0.4928], ["F", "2e", 0.7657, 0.25, 0.0082]], "relaxed_in": "r²SCAN", "starting_structure": "a calculated one from the Open Quantum Materials Database"}, "values": {"net_doping_per_cm3": [1e+18, 1e+19, 1e+20, 1e+21], "seebeck_coefficient_microvolt_per_K": {"300 K": [778, 580, 382, 184], "600 K": [831, 633, 434, 235], "900 K": [856, 657, 459, 259]}, "seebeck_coefficient_with_scattering_by_density_of_states_microvolt_per_K": {"300 K": [776, 577, 379, 185], "600 K": [829, 631, 432, 233], "900 K": [852, 654, 455, 255]}, "seebeck_coefficient_by_axis_microvolt_per_K": {"best conducting": {"300 K": [779, 580, 382, 184], "600 K": [832, 633, 435, 236], "900 K": [856, 658, 459, 259]}, "second": {"300 K": [773, 575, 376, 178], "600 K": [816, 617, 418, 218], "900 K": [837, 639, 440, 240]}, "third": {"300 K": [775, 576, 378, 181], "600 K": [819, 620, 422, 221], "900 K": [841, 643, 444, 244]}}, "conductivity_over_relaxation_time_1e18_per_ohm_m_s": {"300 K": [0.029, 0.29, 2.9, 28], "600 K": [0.027, 0.27, 2.7, 27], "900 K": [0.026, 0.26, 2.5, 25]}, "conductivity_over_relaxation_time_by_axis_1e18_per_ohm_m_s": {"best conducting": {"300 K": [0.084, 0.84, 8.4, 83], "600 K": [0.08, 0.8, 8.0, 79], "900 K": [0.075, 0.75, 7.5, 74]}, "second": {"300 K": [0.0013, 0.013, 0.13, 1.2], "600 K": [0.0011, 0.011, 0.11, 1.1], "900 K": [0.00095, 0.0095, 0.094, 0.91]}, "third": {"300 K": [0.0012, 0.012, 0.12, 1.1], "600 K": [0.0011, 0.011, 0.11, 1.0], "900 K": [0.00092, 0.0092, 0.091, 0.89]}}, "fermi_level_below_the_valence_band_top_eV": {"300 K": [-0.18, -0.12, -0.06, 0.01], "600 K": [-0.4, -0.28, -0.16, -0.03], "900 K": [-0.63, -0.45, -0.27, -0.08]}, "conductivity_mass_in_electron_masses": {"300 K": [0.98, 0.98, 0.98, 0.99], "600 K": [1.0, 1.0, 1.0, 1.0], "900 K": [1.1, 1.1, 1.1, 1.1]}, "seebeck_mass_in_electron_masses": {"300 K": [9.1, 9.1, 9.0, 8.4], "600 K": [6.8, 6.8, 6.8, 6.5], "900 K": [5.5, 5.5, 5.5, 5.2]}, "highest_power_factor_over_relaxation_time_1e10_W_per_m_K2_s": {"300 K": 97, "600 K": 150, "900 K": 170}, "doping_at_that_power_factor_per_cm3": {"300 K": 1e+21, "600 K": 1e+21, "900 K": 1e+21}, "seebeck_coefficient_at_that_power_factor_microvolt_per_K": {"300 K": 184, "600 K": 235, "900 K": 259}, "gap_of_these_bands_eV": 3.12}, "ground_state": {"method": "r²SCAN", "program": "dft", "energy_above_hull_meV_per_atom": 12, "magnetic_order": "none"}, "notes_on_the_results": {"notes": ["HSE06's levels were calculated at every k-point. A rough fit to them, from r²SCAN's bands, served only to choose the first of those k-points.", "The bands have a gap of 3.12 eV, against a gap of 2.10 eV in r²SCAN with spin–orbit coupling.", "Within 0.3 eV of their top, the valence bands have maxima at a point near k = (0.12, 0.12, 0.3) (one valley) and at the zone-boundary point k = (0, 0.5, 0.5) (one valley, 0.02 eV lower). Here k is in the reciprocal axes of the conventional cell. Valleys with a barrier of under 15 meV between them count as one. Where two bands cross, the interpolation can make the crossing look like a valley.", "The sums count the calculated bands' states within 1.2 eV of the band edges, with BoltzTraP2's limit on the Fermi function's argument (fd._FD_XMAX) set to 60. For the second set, our script finds the mean squared velocity at each energy in bins of 0.005 meV, on up to eight randomly shifted k-meshes.", "BoltzTraP2 interpolated the bands from 677 k-points that symmetry leaves distinct, and misses further points near the edges by about 1 meV. As a check, the sums were repeated with those further points in the interpolation, with other random shifts. That changes the given tables of Seebeck coefficients and conductivities by 1% or less, with a coefficient's size taken as at least 86 μV/K and at most 500.", "The values without an axis are for grains of all orientations side by side. In so low a symmetry the axes are the conductivity's principal ones, which are found anew at each doping and temperature. It can conduct under 5% as well along the second and along the third as it does at best, so the coefficient there is of little use.", "The highest power factor is sought among the dopings of 10¹⁷ to 10²¹ per cm³ that give the coefficient the carriers' own sign, and leave the Fermi level within 0.5 eV of the gap. At 300, 600 and 900 K it is still rising at one of those limits.", "The remaining notes are on the crystal's structure and ground state.", "The crystal's structure is within 0.1 Å of space group R-3m.", "The crystal's relaxation began in space group P-1 with 10 atoms in the primitive cell, and ended within 0.03 Å of the higher symmetry of space group P2_1/m."]}, "run_times": {"this_property": ["r²SCAN+SOC single point with band energies, 9 runs (10 atoms, 64 k-points): from 9 s (bands at 20 k-points) to 26 s (bands at 152 k-points) on 16 vCPUs (AMD EPYC), summing to 3.1 min.", "Gaussian-process model of a hybrid's correction to the bands, 5 runs: 7 to 11 s each on 4 vCPUs (AMD EPYC), summing to 48 s.", "HSE06+SOC single point with band energies, 4 runs (10 atoms, 32 k-points, light settings): from 85 s to 96 s (both of those: bands at 20 k-points) on 16 vCPUs (AMD EPYC), summing to 6.1 min.", "HSE06+SOC single point with band energies, 5 runs (10 atoms, 32 k-points, light settings): from 6.7 min (bands at 74 k-points) to 19 min (bands at 236 k-points) on 16 vCPUs (Intel Xeon), summing to 68 min.", "BoltzTraP2, band interpolation and Boltzmann transport, 2 runs (10 atoms, 12 bands): 29 s (709 irreducible k-points) and 36 s (677 irreducible k-points) on 4 vCPUs (AMD EPYC).", "BoltzTraP2, band interpolation and search for valleys (10 atoms, 12 bands, 677 irreducible k-points): 9 s on 4 vCPUs (AMD EPYC).", "Together these used 21 vCPU-hours."]}}